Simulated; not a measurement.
{"formula": "CaAgP", "space_group": "P-62m", "property": "point defect", "of": {"defect": "P vacancy", "site": ["P", "1a", 0, 0, 0]}, "method": {"name": "HSE06 supercell at one k-point, with the atoms held where r²SCAN left them after a search in PBEsol, and corrected for its size", "program": "VASP 6.6.1, with our DFT code for the band gap and the permittivities, and pydefect 0.10.1 for the correction", "known_error": "Seven anion vacancies' levels were 0.5 eV from measured ones on average; those tests had no host whose gap r²SCAN closes."}, "notes": ["Charges from +3 to −3 were calculated, in a supercell of 54 atoms whose images lie 10.9 Å apart. There, at one mean-value k-point, away from Γ, VASP relaxed 16 defect structures with PBEsol, and then, with r²SCAN, the best at each charge that the defect held. A relaxation stops, often at its first step in the second functional, once it is predicted to gain under 4 meV more in the first or 8 meV in the second, and that gain is counted. One that runs out of steps may have up to 50 meV left. The size correction (after Kumagai and Oba) uses a static permittivity of 18 to 25 by axis, from our DFT code's perturbation theory with r²SCAN. That functional gives this crystal next to no gap, so the permittivity is a rough one, from a coarse k-mesh that avoids the points of high symmetry. Of two sites it is on the one that is lowest at a charge of +3, by 0.68 eV in PBEsol. Its other charges were started only there, and on another site its levels may differ.", "A shallow level's depth isn't the hybrid's own, since the model takes its mass and permittivity from the study in r²SCAN."], "caution": "Some of these results are doubtful; see the notes after them.", "values": {"host_band_gap_eV": 0.15, "stable_charges": [1, 0], "transition_levels": [{"charges": "+1/0", "above_valence_band_eV": 0.15, "below_conduction_band_eV": 0.0, "kind": "shallow donor"}]}, "structure": {"cell": {"a": 7.031, "c": 4.184}, "sites": [["Ca", "3f", 0.4119, 0, 0], ["Ag", "3g", 0.7482, 0, 0.5], ["P", "1a", 0, 0, 0], ["P", "2d", "1/3", "2/3", 0.5]], "relaxed_in": "r²SCAN", "starting_structure": "a measured one from the Crystallography Open Database"}, "ground_state": {"method": "r²SCAN", "program": "our DFT code", "energy_above_hull_meV_per_atom": 0, "magnetic_order": "none"}, "notes_on_the_results": {"notes": ["VASP then ran HSE06 on three of the defect's structures and on the perfect cell, with the atoms held. Those are the states that were stable in r²SCAN or might become so, and the hybrid hasn't tested any other charge. The valence-band top is the perfect cell's highest level, moved by r²SCAN's step from its k-point to the true top, and the gap of 0.2 eV is HSE06's by our DFT code.", "As the Fermi level rises through the gap, the defect's charge goes from +1 to 0. (+1/0) is shallow: no deeper state of its electron was found, and a hydrogen-like model with a calculated band mass of 0.18 free-electron masses binds it by under 0.01 eV. No negative state was found to be stable in the gap (though the crossing (+1/−1) lies only 0.39 eV inside the conduction band).", "Counting from the valence-band top, the study from r²SCAN's energies, in the same gap, has (+1/0) shallow, under 0.01 eV from the conduction-band bottom by a hydrogen-like model.", "At a charge of +1, its 6 nearest Ag (at first 2.74 Å away) move about 0.05 Å inwards, and its 3 nearest Ca (at first 2.90 Å away) move about 0.05 Å inwards.", "With so narrow a gap in r²SCAN the bands are far from parabolic, so the band mass is rough, and so is a shallow level's depth.", "In r²SCAN the crystal's bands meet or nearly do, so its step to the valence-band top is rough.", "The remaining notes are on the crystal's structure and ground state.", "The ground state's bands, in r²SCAN, touch or overlap only slightly, and that functional can close a real gap."]}, "run_times": {"this_property": ["Our DFT code, r²SCAN single point (9 atoms, 96 k-points): 9 s on 4 vCPUs (AMD EPYC).", "Our DFT code, HSE06 single point with band energies, 3 runs (9 atoms, 112 k-points): from 54 s (bands at 1 k-point) to 71 s (bands at 3 k-points) on 16 vCPUs (AMD EPYC), summing to 3.1 min.", "Our DFT code, r²SCAN single point with band energies (9 atoms, 112 k-points, bands at 4 k-points): 10 s on 4 vCPUs (AMD EPYC).", "Our DFT code, r²SCAN DFPT permittivity and Born charges with their ground state (9 atoms, 54 k-points): 4.7 min on 4 vCPUs (AMD EPYC).", "Our DFT code, r²SCAN DFPT Γ-point phonons with their ground state (9 atoms, 54 k-points): 16 min on 4 vCPUs (AMD EPYC).", "pydefect, finite-size charge corrections, 23 runs: 2 to 3 s each on 4 vCPUs, summing to 59 s.", "Its runs, timed or not, include those on the perfect crystal, and the semilocal search for the defect's structures."]}}